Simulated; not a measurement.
{"formula": "Sc2NiSn6", "space_group": "Cmmm", "property": "Mössbauer parameters", "of": {"nucleus": "119Sn"}, "method": {"name": "r²SCAN", "program": "dft", "known_error": "In our tests its isomer shifts missed 27 measured ones by 0.12 mm/s on average, and its splittings were typically a quarter off, and too large for tin(II)."}, "notes": ["The parameters are for atoms at rest. Velocities are for the γ ray of 23.87 keV. The splitting has the sign of eQVzz, for the excited level's tabulated quadrupole moment Q of −132 mb (Stone, IAEA, INDC(NDS)-0833, 2021). A site's number counts its element's sites in the structure's order.", "The isomer shift is against CaSnO₃ or SnO₂, from the density at the nucleus by a straight line that is fitted to the measured shifts of 27 sites. How well it ranks similar crystals hasn't been tested.", "Spin–orbit coupling is left out, which can move the gradients at and beside Sn. In our tests it moved some heavy elements' by next to nothing, and Bi's in Bi₂Se₃ by over half.", "Where the asymmetry is near 1, the signs and Vzz's axis say little.", "The remaining notes are on the crystal's structure and ground state.", "r²SCAN puts grey tin, the reference for Sn, about 0.1 eV per atom too far below white tin, the metal (against the real difference in Mehl et al., arXiv:2010.07168). So a metal's formation energy can be about 0.1 eV too high for each Sn atom, as our fit to measured intermetallics also finds, with a wide scatter. That changes its energy above the hull only where elemental Sn is a competing phase."], "values": {"sites": {"Sn1": {"isomer_shift_mm_per_s": 2.02, "quadrupole_splitting_mm_per_s": -0.43, "Vzz_1e21_V_per_m2": 4.49, "asymmetry": 0.96, "Vzz_axis": "along a"}, "Sn2": {"isomer_shift_mm_per_s": 2.02, "quadrupole_splitting_mm_per_s": -0.49, "Vzz_1e21_V_per_m2": 5.34, "asymmetry": 0.78, "Vzz_axis": "along c"}, "Sn3": {"isomer_shift_mm_per_s": 2.12, "quadrupole_splitting_mm_per_s": -1.38, "Vzz_1e21_V_per_m2": 15.1, "asymmetry": 0.79, "Vzz_axis": "along b"}}, "mean_isomer_shift_mm_per_s": 2.05}, "structure": {"cell": {"a": 4.27, "b": 22.048, "c": 4.283}, "sites": [["Sc", "4i", 0, 0.1781, 0], ["Ni", "2c", 0.5, 0, 0.5], ["Sn", "4i", 0, 0.4278, 0], ["Sn", "4j", 0, 0.0725, 0.5], ["Sn", "4j", 0, 0.2952, 0.5]], "relaxed_in": "r²SCAN", "starting_structure": "a calculated one, made by putting other elements into a structure from the Materials Project or the Crystallography Open Database and relaxing it with the learned potential PET-OMat"}, "ground_state": {"method": "r²SCAN", "program": "dft", "energy_above_hull_meV_per_atom": 9, "magnetic_order": "none"}, "notes_on_the_results": {"notes": ["By Löwdin's projections, Sn1's valence shell holds 1.44 s and 2.72 p electrons, of which the p orbital along the axis of Vzz holds 0.86 electrons, and the two across it 0.93 each on average; Sn2's valence shell holds 1.44 s and 2.71 p electrons, of which the p orbital along the axis of Vzz holds 0.85 electrons, and the two across it 0.93 each on average; Sn3's valence shell holds 1.48 s and 2.92 p electrons, of which the p orbital along the axis of Vzz holds 0.83 electrons, and the two across it 1.04 each on average. These counts move charge from anions to cations, so they compare only between sites with like neighbours, and to about 0.03 electron. In our tests such counts followed large changes of a gradient, but not always those of about 10%. In a few test crystals an s electron was worth about +3.6 mm/s of shift, and a p electron −0.4."]}, "run_times": {"this_property": ["r²SCAN single point with electric field gradients, 2 runs (9 atoms): 15 s (900 k-points) and 26 s (1,920 k-points) on 16 vCPUs (AMD EPYC).", "r²SCAN single point (9 atoms, 480 k-points): 48 s on 4 vCPUs (AMD EPYC).", "Together these used 14 vCPU-minutes."]}}